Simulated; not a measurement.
{"formula": "V2Ni9Sn", "space_group": "P4/mmm", "property": "magnetocrystalline anisotropy and orbital moments", "method": {"name": "r²SCAN with spin–orbit coupling, in the projected form, by second variation, summed by tetrahedra", "program": "dft", "known_error": "On 20 ferromagnetic metals in our tests, given their measured structures and orders, it had the measured easy direction for 16 and the anisotropy constant within a factor of two for 10, but another order can reverse its sign. r²SCAN has no unique form for spins that can tilt. On 60 random magnets with small cells, in the DFT code but with smearing, older PAW data and coarser k-meshes, the spin–orbit part in its multicollinear form, which we trust less, differed from the projected form's by a median of 21%, and had the other sign for 6. In the projected form, second variation came within 10% of self-consistent runs for 56 of the 58 of those that had both."}, "notes": ["The anisotropy is for 0 K, and includes the dipolar energy. We haven't tested the orbital moments against measurements.", "An element's sites are numbered as they come in the structure.", "The remaining notes are on the crystal's structure and ground state.", "r²SCAN can give a metal moments that are too large, or that the real one lacks, and can choose the wrong order."], "caution": "The crystal's structure or ground state is in some doubt; see the notes after the results.", "structure": {"cell": {"a": 3.58, "c": 10.734}, "sites": [["V", "2g", 0, 0, 0.3362], ["Ni", "1c", 0.5, 0.5, 0], ["Ni", "2e", 0, 0.5, 0.5], ["Ni", "2h", 0.5, 0.5, 0.3404], ["Ni", "4i", 0, 0.5, 0.1819], ["Sn", "1a", 0, 0, 0]], "relaxed_in": "r²SCAN", "starting_structure": "a calculated one from the Alexandria database"}, "values": {"anisotropy_constant_MJ_per_m3": 0.12, "anisotropy_energy_meV_per_magnetic_atom": 0.05, "easy_axis": "c", "direction_is_clear_of_the_k_point_error": true, "spin_magnetisation_T": 0.13, "orbital_moments_μB": {"spins along c": {"V": -0.01, "Ni1": 0.01, "Ni2": 0.009, "Ni3": 0.008, "Ni4": -0.002}, "spins along a": {"V": -0.005, "Ni1": 0.025, "Ni2": 0.006, "Ni3": 0.007, "Ni4": -0.001}}}, "ground_state": {"method": "r²SCAN", "program": "dft", "energy_above_hull_meV_per_atom": 34, "magnetic_order": "ferromagnetic", "kind_of_order_is_decided_in_this_method": false}, "notes_on_the_results": {"notes": ["Spin–orbit coupling is added to the collinear state by second variation. In r²SCAN the spin moments within atomic spheres are V 0.61, Ni1 0.24, Ni2 −0.05, Ni3 −0.07, Ni4 0.05 μB.", "The easy axis is c. Spins at right angles to it, along a, cost 0.050 meV per magnetic atom more, so K = 0.117 MJ/m³, to within about 0.039 from the k-points and how they are summed.", "In meV per magnetic atom, the energy along a less that along c is made of +0.075 from spin–orbit coupling in second variation with smearing, −0.025 from removing the smearing and +0.000 from the dipolar fields between the atoms (without a sample's shape). Half the change in each element's spin–orbit energy is V +0.012, Ni +0.060, Sn +0.006. That splits what two elements cause together equally between them, and would add up to the first part if second order were exact.", "Orbital moments are means over a site's atoms, projected on orthogonalised (Löwdin) atomic orbitals, in second variation, and positive where parallel to the atom's spin.", "The anisotropy field 2|K|/M would be 2.22 T and the hardness 2.90, but no field, magnetic hardness or energy product is given as a value where μ₀M is under 0.2 T.", "The dipolar part is summed over the spin density of the run without spin–orbit coupling. It leaves out each atom's field on itself, taking an atom to be all the points that lie nearest to it.", "In its projected form, r²SCAN sees the spin density only along the direction that is being tested, so a tilt of the spins away from that direction has no exchange field.", "The finest k-mesh has 2,304 points. The directions' energies are summed on it by tetrahedra, which have no smearing but converge more slowly with the k-mesh. The density, the spin and orbital moments and the elements' shares have a Gaussian smearing of 0.1 eV. The PAW data and the cutoff, of 528 eV, are the defaults of the DFT code.", "The remaining notes are on the crystal's structure and ground state.", "The magnetic order is undecided, since the lowest states are too close to rank with confidence."]}, "run_times": {"this_property": ["r²SCAN single point (12 atoms, 288 k-points, spin-polarised): 32 s on 4 vCPUs (Intel Xeon).", "NumPy and SciPy, dipolar sum over the spin density: 4 s on 4 vCPUs (Intel Xeon).", "r²SCAN single point with force-theorem magnetic anisotropy, continued from the converged state (12 atoms, 288 k-points, 2,304-point k-mesh for the non-self-consistent bands, spin-polarised): 5.2 min on 4 vCPUs (Intel Xeon).", "Together these used 23 vCPU-minutes."]}}